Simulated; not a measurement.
{"step": "CH3C(CH2)NC* + O* → CH3C(CH)NC* + OH*", "face": "Ni(111)", "about": "Part of a network of reactions for the thermal atomic layer deposition of Ni on itself. The slab was cut from the crystal at rev-vdW-DF2's lattice (a = 3.497 Å), and is 6.1 Å thick, with its lowest 50% of atoms held. It's a magnet in rev-vdW-DF2, with up to 0.7 μB on an atom, and the learned potentials that proposed its structures take no spin. In rev-vdW-DF2's tests of this slab with Cl, CO and an adatom, a finer k-mesh than the energies' moved an energy of adsorption by up to 0.01 eV (0.8%), a wider cell (where the site was the same) by 0.007 eV (0.4%), and more held layers by 0.01 eV (0.6%), where the percentages are of those energies' mean size. r²SCAN+rVV10 makes the clean slab a stronger magnet than rev-vdW-DF2 does (0.81 μB an atom against 0.65), and can stand apart on it: counted from CH₄ and H₂, it puts a C atom 0.48 eV higher, against at most 0.13 on the pure metals without spin.", "method": "Plane-wave PAW DFT in our DFT code. rev-vdW-DF2 made the structures and vibrations, from starts that learned potentials proposed, and r²SCAN+rVV10, optB88-vdW and RPBE are single points on those structures. optB88-vdW is close kin to rev-vdW-DF2, so their agreement shows little, and RPBE has no dispersion, so it binds large fragments too weakly. A star marks what is adsorbed. Each fragment is alone in its cell on a clean face, where a film that grows is crowded and rough. Energies are electronic, with no zero-point energy unless they say so. The slab is Ni64, with its lowest 32 atoms held, in a cell of 0.85 nm² by 25 Å, with a dipole correction. Its k-mesh is 2×2 shifted for structures and 3×3 shifted for energies, which are extrapolated from a Gaussian smearing of 0.2 eV. Each energy had a search for lower electronic states. rev-vdW-DF2's also tested for a magnet, and the other methods have spin only where it found one. Wavenumbers are with the slab held still, so by the reduced mass the stretch of a bond to one of its atoms is too low, by up to about half where that atom is much the lighter. Reactants and products are each at their lowest found, and apart, from runs that aren't among those timed here. Atoms count as bonded within 1.22 times the sum of their covalent radii plus 0.1 Å, and hollows of different stacking aren't told apart.", "search": "The learned potential PET-MAD began 18 scans and 40 guesses with the bonds half made, and refined the lowest, which it also tried at 24 other places. Another learned potential climbed from 32 copies of the lowest tops. DFT tried 4 of the lowest paths, and a lower one may exist. Moves between sites and conformers are taken to be faster than the step. One calculator jumped between all these structures, which is the likely cause of any warning on its trajectory's energy.", "known_errors": ["Against 15 barriers of small molecules on Ru, Rh, Ir and NiAl, derived from measurements (three are those of functionals that match molecular beams, one of them RPBE), the mean absolute error was 0.41 eV (46% of the mean size) in rev-vdW-DF2, 0.50 (55%) in r²SCAN+rVV10, 0.35 (39%) in optB88-vdW and 0.16 (18%) in RPBE. On average rev-vdW-DF2 put the 7 from the gas 0.56 eV (77%) too low, the 5 splittings on the surface 0.29 eV (31%) too low and the 3 recombinations 0.28 eV (22%) too high. In rev-vdW-DF2, 29 differences between them of over 0.2 eV (0.87 on average) were 58% off, and 86% had the right sign. So rev-vdW-DF2 missed our pass mark (0.2 eV and 25%, with differences under 50% off and 85% right in sign). RPBE met it. Trends between faces are barely tested. No measured case had a halogen, a precursor or a large ligand, or was on Mo or a silicide.", "A random 162 steps were searched again on PET-MAD alone, about three times as hard and from another seed. In rev-vdW-DF2 its top was over 0.1 eV lower (about 14% of a typical barrier) in 24, and that much higher in 11. Only 10 of the lower ones were converged saddles that lead to the products, and those were at most 0.5 eV lower.", "As a test of the program alone, VASP made r²SCAN+rVV10 single points on the same structures for 1099 steps of smaller fragments without spin. Its barriers differed from our DFT code's by a mean 0.004 eV (0.6% of their mean size), and by at most 0.03."], "outcome": "The top is a saddle that was converged on DFT's forces, with a negative curvature along its mode. DFT relaxations from its two sides gave the structures before and after it. Those could stop at 0.05 eV/Å, so either may be a shelf and no true minimum.", "top_above_the_reactants_eV": {"rev-vdW-DF2": 1.09, "r²SCAN+rVV10": 1.14, "optB88-vdW": 1.12, "RPBE": 0.88, "range": "0.26 eV, 25% of their mean size (0.05 eV without RPBE)"}, "reaction_energy_eV": {"rev-vdW-DF2": 0.11, "r²SCAN+rVV10": -0.09, "optB88-vdW": 0.15, "RPBE": -0.05, "range": "0.24 eV, of values near zero (0.24 eV without RPBE)", "signs": "differ"}, "rates": {"about": "By transition-state theory, at kT/h over the highest in free energy of the top and the two sides, with no tunnelling, diffusion or count of equivalent paths. Where two fragments meet, a constant is per site, and is to be multiplied by both coverages. The adsorbate's atoms vibrate harmonically on a rigid slab, with imaginary modes and those under 50 cm⁻¹ raised to that, which understates the entropy of what is loosely bound.", "°C": [200, 300, 400], "forward": {"rev-vdW-DF2_zero_point_change_to_the_top_eV": -0.15, "rev-vdW-DF2_prefactor_over_the_top_at_300_°C_per_s": "3.9e+13", "log10_rate_constant_per_s": {"rev-vdW-DF2": [3.5, 5.4, 6.6], "r²SCAN+rVV10": [3.0, 5.0, 6.3], "optB88-vdW": [3.3, 5.1, 6.4], "RPBE": [5.7, 7.2, 8.2], "range": [2.7, 2.2, 1.9], "range_without_RPBE": [0.5, 0.4, 0.3]}}, "backward": {"rev-vdW-DF2_zero_point_change_to_the_top_eV": -0.1, "rev-vdW-DF2_prefactor_over_the_top_at_300_°C_per_s": "6.7e+12", "log10_rate_constant_per_s": {"rev-vdW-DF2": [3.4, 5.1, 6.2], "r²SCAN+rVV10": [0.8, 2.9, 4.4], "optB88-vdW": [3.5, 5.2, 6.3], "RPBE": [3.9, 5.5, 6.6], "range": [3.1, 2.6, 2.2], "range_without_RPBE": [2.7, 2.3, 1.9]}}}, "in_rev-vdW-DF2": {"apart": {"CH3C(CH2)NC*": "C to 3 Ni; N to 1 Ni; C to 1 Ni; C to 2 Ni", "O*": "O to 3 Ni", "CH3C(CH)NC*": "C to 3 Ni (×2); H to 1 Ni", "OH*": "O to 3 Ni"}, "along_the_path": {"before": {"eV_against_the_top_on_the_structures_mesh": -0.7, "parting_C4–H5_Å": 1.11, "forming_H5–O11_Å": 2.41, "bonded": "C to 3 Ni; C to 1 Ni; O to 3 Ni"}, "top": {"eV_against_the_top_on_the_structures_mesh": 0.0, "parting_C4–H5_Å": 1.42, "forming_H5–O11_Å": 1.29, "bonded": "C to 3 Ni; C to 2 Ni; H to 1 Ni; O to 3 Ni"}, "after": {"eV_against_the_top_on_the_structures_mesh": -0.68, "parting_C4–H5_Å": 2.63, "forming_H5–O11_Å": 0.98, "bonded": "C to 3 Ni; C to 2 Ni; O to 2 Ni"}}, "at_the_top": {"bonds_to_the_slab_Å": {"C1–Ni(s)": [1.88, 1.88, 1.9], "C4–Ni(s)": [2.05, 2.13], "H5–Ni(s)": [1.78], "O11–Ni(s)": [1.86, 1.88, 2.1]}, "own_bonds_Å": {"C1–N2": 1.29, "N2–C3": 1.34, "C3–C4": 1.44, "C3–C7": 1.5}, "bader_charge_e": -1.27, "bader_charges_e": {"C1": 0.25, "N2": -1.22, "C3": 0.54, "C4": -0.42, "C7": 0.03, "O11": -0.94}, "work_function_eV": {"clean": 5.33, "with_it": 4.7}, "d_band_centre_of_the_bonded_atoms_when_clean_eV": -1.46, "moment_of_the_cell_μB": {"clean": 41.45, "with_it": 40.06}, "largest_move_of_a_slab_atom_Å": 0.17, "wavenumbers_cm-1": "1452i 37 70 130 174 212 241 284 339 371 389 434 486 553 556 611 702 841 964 997 1062 1134 1234 1310 1322 1348 1418 1426 1433 2929 2946 2995 3055", "structure_Å": "C1 0.00 0.00 1.25; N2 -0.33 -0.39 2.43; C3 -0.90 -1.57 2.74; C4 -1.04 -2.66 1.81; H5 0.31 -3.11 1.75; H6 -1.48 -3.54 2.30; C7 -1.36 -1.74 4.16; H8 -2.45 -1.88 4.18; H9 -0.91 -2.65 4.61; H10 -1.10 -0.87 4.76; O11 1.43 -3.58 1.32; Ni(s) -1.23 -0.59 -0.08; Ni(s) 1.33 -0.57 0.04; Ni(s) 0.07 1.52 0.14; Ni(s) -2.39 -2.73 0.17; Ni(s) 0.00 -2.74 0.05; Ni(s) 1.31 -4.95 0.08; Ni(s) 2.59 -2.74 0.10"}}, "run_times": ["a search for a fragment's poses with the learned potential PET-MAD (74 atoms): 495 s on 16 vCPUs (AMD EPYC).", "a search for a step's saddles with the learned potential PET-MAD (75 atoms): 3,002 s on 16 vCPUs (Intel Xeon).", "rev-vdW-DF2 search for a saddle and its ends in our DFT code, with the learned potential PET-MAD choosing the steps, 2 runs (75 atoms): 1,188 to 1,674 s each on 16 vCPUs (AMD EPYC).", "rev-vdW-DF2 relaxation of a slab in our DFT code (64 atoms): 78 s on 16 vCPUs (AMD EPYC).", "rev-vdW-DF2 single point on a slab in our DFT code, with a search for lower electronic states, 3 runs (64 to 75 atoms): 123 to 467 s each on 16 vCPUs (AMD EPYC, Intel Xeon).", "r²SCAN+rVV10 single point on a slab in our DFT code, with a search for lower electronic states, 2 runs (64 to 75 atoms): 859 to 1,997 s each on 16 vCPUs (AMD EPYC, Intel Xeon).", "optB88-vdW single point on a slab in our DFT code, with a search for lower electronic states, 2 runs (64 to 75 atoms): 463 to 645 s each on 16 vCPUs (Intel Xeon).", "RPBE single point on a slab in our DFT code, with a search for lower electronic states, 2 runs (64 to 75 atoms): 125 to 187 s each on 16 vCPUs (AMD EPYC, Intel Xeon).", "searches for saddles and their ends with a learned potential, and not DFT (75 atoms): 18 s on one shared H100.", "rev-vdW-DF2 force constants of an adsorbate by finite differences in our DFT code, 2 runs (75 atoms): 1,649 to 2,447 s each on 16 vCPUs (AMD EPYC, Intel Xeon)."]}